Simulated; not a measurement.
{"material": "amorphous La₀.₉Zr₀.₁O₁.₅₅ on InGaAs₂", "family": "amorphous insulators on silicon, germanium and other cubic channels", "design": {"channel": "InGaAs2", "host": "La", "guest": "Zr", "share": 0.1, "nitrogen": 0}, "what": "one cell of amorphous La₀.₉Zr₀.₁O₁.₅₅", "formula": "La32Zr4O56", "method": "Quenched from the melt with the learned potential PET-MAD, which also gave the vibrations, and relaxed with its cell in r²SCAN (our DFT code). The gap with vibrations is from one snapshot, so its difference from the gap at rest is noisy. A gap is at Γ. It passes over one filled level for every 20 anions, and up to as many empty ones that are spread over fewer than ten atoms. The optical permittivity is from r²SCAN in VASP.", "check_against_measurements": {"summary": "This method failed its check, against internal photoemission from one group on 12 channels and photoemission from seven groups on silicon. Between channels, a change in the insulator's conduction edge over the channel's valence edge was 0.68 eV off (root mean square), where 0.5 was allowed and predicting no change gives 0.70. A change of insulator was 0.69 eV off for electrons, against 0.64, and 0.87 for holes, against 0.92. Without silica, both were about twice as far off as predicting no change. Against internal photoemission, the conduction edges of insulators other than silica lay 0.5 eV too low on silicon, on average, and 0.5 eV too high on germanium. Barriers for holes were 0.7 eV too high on average, and Al₂O₃'s and HfO₂'s on silicon 0.9 to 2.3 eV too high. Nine of the alloy channels weren't compared, SiGe among them. The channel's gap, which the barrier for electrons subtracts, is unchecked, as are the density, the permittivity and the bonds.", "properties": {}}, "caveats": ["By our own rule, a cell is partly crystallised if its cations' strongest Bragg peak is over half a perfect crystal's. Glassy ones have 0.15 to 0.4 of it, and some lie between.", "The hybrid's gaps of these glasses can miss those of real films by about 2 eV either way. Silica's is 9.9 eV against a measured 8.9 (Afanas'ev and Stesmans, 2000)."], "quench_ps": 13.8, "partly_crystallised": true, "density_g_cm3": 6.198, "optical_permittivity_zz": 4.339, "gap_ev": {"r2scan": 3.834, "hse06": 4.819, "dielectric_dependent_pbe0": 5.39, "dielectric_dependent_pbe0_with_vibrations": 5.335}, "cations": {"La": {"anions_around": 6.531, "median_bond_angstrom": 2.455}, "Zr": {"anions_around": 5.75, "median_bond_angstrom": 2.113}}, "largest_force_left_ev_angstrom": 0.033, "structure_from_learned_potential": {"lattice_angstrom": [[11.484, 0.0, 0.0], [0.0, 11.484, 0.0], [0.0, 0.0, 11.484]], "sites_fractional": [["O", 0.3797, 0.1085, 0.5641], ["O", 0.249, 0.0958, 0.2593], ["Zr", 0.6693, 0.9754, 0.1197], ["La", 0.7294, 0.5417, 0.1932], ["O", 0.0376, 0.7523, 0.7604], ["La", 0.521, 0.2305, 0.6634], ["La", 0.176, 0.7115, 0.3504], ["La", 0.4854, 0.2277, 0.0262], ["O", 0.1938, 0.5332, 0.4751], ["O", 0.0293, 0.2534, 0.5065], ["O", 0.3883, 0.9455, 0.3702], ["O", 0.6295, 0.9496, 0.9486], ["O", 0.6492, 0.7297, 0.7814], ["La", 0.3529, 0.5664, 0.1256], ["La", 0.5757, 0.7281, 0.989], ["O", 0.0912, 0.2425, 0.0128], ["O", 0.047, 0.8871, 0.2845], ["O", 0.5006, 0.5357, 0.8918], ["O", 0.7851, 0.8762, 0.2099], ["La", 0.7249, 0.5489, 0.5214], ["La", 0.7651, 0.0927, 0.8425], ["O", 0.2296, 0.7315, 0.1319], ["O", 0.2454, 0.9412, 0.7649], ["Zr", 0.3826, 0.1363, 0.3832], ["O", 0.1358, 0.7841, 0.533], ["O", 0.9883, 0.6286, 0.3169], ["O", 0.6658, 0.3535, 0.1166], ["La", 0.8679, 0.803, 0.3935], ["O", 0.1663, 0.5413, 0.9614], ["O", 0.4846, 0.8441, 0.6592], ["La", 0.1801, 0.1031, 0.8916], ["O", 0.0236, 0.1289, 0.7484], ["O", 0.3695, 0.0648, 0.0028], ["O", 0.5535, 0.1867, 0.4306], ["O", 0.3369, 0.2204, 0.7956], ["La", 0.016, 0.3972, 0.9095], ["La", 0.206, 0.2219, 0.6151], ["O", 0.9091, 0.9887, 0.4874], ["O", 0.5287, 0.8705, 0.1583], ["O", 0.8034, 0.7267, 0.5905], ["La", 0.6971, 0.4271, 0.9028], ["Zr", 0.6761, 0.8558, 0.65], ["O", 0.1512, 0.9457, 0.013], ["O", 0.3697, 0.6445, 0.329], ["La", 0.467, 0.6445, 0.7129], ["La", 0.2193, 0.2814, 0.1723], ["La", 0.9718, 0.9139, 0.1011], ["O", 0.9226, 0.4763, 0.5348], ["O", 0.7397, 0.6069, 0.9961], ["La", 0.3195, 0.931, 0.1494], ["La", 0.0449, 0.4179, 0.3834], ["La", 0.9166, 0.3127, 0.6595], ["O", 0.2756, 0.2767, 0.4265], ["La", 0.1931, 0.7622, 0.8972], ["La", 0.3904, 0.4716, 0.4439], ["La", 0.0944, 0.5975, 0.6389], ["O", 0.9772, 0.7466, 0.9988], ["O", 0.4273, 0.4155, 0.6413], ["La", 0.8525, 0.7045, 0.8318], ["O", 0.8239, 0.9117, 0.7489], ["La", 0.8715, 0.2444, 0.1257], ["La", 0.0178, 0.936, 0.6594], ["O", 0.3997, 0.7954, 0.9164], ["La", 0.5395, 0.762, 0.3449], ["La", 0.3097, 0.9065, 0.562], ["La", 0.7333, 0.0937, 0.4834], ["La", 0.4512, 0.9688, 0.8274], ["O", 0.1932, 0.4806, 0.2263], ["O", 0.157, 0.0388, 0.5354], ["O", 0.8265, 0.0543, 0.0442], ["La", 0.0578, 0.0831, 0.3724], ["O", 0.9159, 0.4453, 0.1005], ["O", 0.6269, 0.0309, 0.6914], ["La", 0.0436, 0.5996, 0.1211], ["O", 0.7324, 0.2491, 0.6251], ["O", 0.6239, 0.4343, 0.3607], ["O", 0.7768, 0.2125, 0.317], ["O", 0.8434, 0.2785, 0.9084], ["La", 0.3137, 0.431, 0.8352], ["O", 0.5989, 0.2351, 0.8588], ["O", 0.5497, 0.6251, 0.165], ["O", 0.4339, 0.2657, 0.2474], ["O", 0.2682, 0.6265, 0.7435], ["O", 0.8631, 0.4978, 0.7907], ["O", 0.5314, 0.6208, 0.5206], ["O", 0.7242, 0.6621, 0.3569], ["Zr", 0.6134, 0.2786, 0.2843], ["O", 0.604, 0.1241, 0.1678], ["O", 0.348, 0.3742, 0.0328], ["O", 0.0318, 0.2509, 0.2546], ["O", 0.1231, 0.3933, 0.7314], ["O", 0.6719, 0.8929, 0.4735]]}, "structure_after_r2scan": {"lattice_angstrom": [[11.412, -0.003, -0.037], [-0.003, 11.307, -0.1], [-0.037, -0.1, 11.849]], "sites_fractional": [["O", 0.3852, 0.1149, 0.5563], ["O", 0.2597, 0.0907, 0.2524], ["Zr", 0.6696, 0.972, 0.1203], ["La", 0.7264, 0.5401, 0.188], ["O", 0.0356, 0.7497, 0.761], ["La", 0.5255, 0.2304, 0.666], ["La", 0.1816, 0.719, 0.357], ["La", 0.4913, 0.2342, 0.0274], ["O", 0.1984, 0.5289, 0.4762], ["O", 0.0294, 0.2584, 0.5101], ["O", 0.3847, 0.9389, 0.378], ["O", 0.6309, 0.9373, 0.9531], ["O", 0.6483, 0.7193, 0.7705], ["La", 0.3465, 0.5681, 0.13], ["La", 0.5712, 0.7208, 0.9821], ["O", 0.0887, 0.2458, 0.0127], ["O", 0.045, 0.8919, 0.2912], ["O", 0.5023, 0.524, 0.8708], ["O", 0.7872, 0.8797, 0.2116], ["La", 0.7306, 0.5485, 0.5105], ["La", 0.776, 0.0876, 0.8462], ["O", 0.2218, 0.7381, 0.1434], ["O", 0.2474, 0.9405, 0.7717], ["Zr", 0.3871, 0.1328, 0.3797], ["O", 0.143, 0.7861, 0.538], ["O", 0.9932, 0.6324, 0.3207], ["O", 0.6709, 0.3432, 0.1189], ["La", 0.8669, 0.8073, 0.3907], ["O", 0.1662, 0.5478, 0.969], ["O", 0.4834, 0.8434, 0.6666], ["La", 0.1723, 0.1065, 0.8852], ["O", 0.9897, 0.1148, 0.7641], ["O", 0.3666, 0.0744, 0.9967], ["O", 0.5569, 0.1836, 0.4227], ["O", 0.3299, 0.221, 0.7904], ["La", 0.0126, 0.4055, 0.9153], ["La", 0.2197, 0.2422, 0.6075], ["O", 0.9106, 0.9929, 0.4903], ["O", 0.5321, 0.8621, 0.1584], ["O", 0.8035, 0.7331, 0.5808], ["La", 0.6978, 0.4248, 0.8934], ["Zr", 0.6747, 0.855, 0.6479], ["O", 0.1488, 0.951, 0.0097], ["O", 0.3727, 0.6435, 0.3274], ["La", 0.467, 0.6336, 0.6986], ["La", 0.2207, 0.2759, 0.1717], ["La", 0.9767, 0.9188, 0.1089], ["O", 0.9303, 0.4837, 0.5388], ["O", 0.739, 0.6034, 0.9903], ["La", 0.3261, 0.9309, 0.1363], ["La", 0.0454, 0.4209, 0.3823], ["La", 0.9183, 0.3179, 0.6594], ["O", 0.2682, 0.2668, 0.416], ["La", 0.1875, 0.7633, 0.8987], ["La", 0.3917, 0.4628, 0.4301], ["La", 0.0987, 0.5993, 0.6373], ["O", 0.9744, 0.7511, 0.001], ["O", 0.409, 0.4029, 0.6245], ["La", 0.8501, 0.707, 0.8343], ["O", 0.8203, 0.9035, 0.7507], ["La", 0.8782, 0.2443, 0.1253], ["La", 0.0128, 0.9341, 0.6584], ["O", 0.3904, 0.8062, 0.9403], ["La", 0.5391, 0.7682, 0.344], ["La", 0.3134, 0.9162, 0.5708], ["La", 0.7348, 0.0986, 0.4843], ["La", 0.4509, 0.9702, 0.8366], ["O", 0.1927, 0.4784, 0.2305], ["O", 0.1565, 0.0476, 0.5527], ["O", 0.8253, 0.0525, 0.0455], ["La", 0.0653, 0.0861, 0.3835], ["O", 0.9184, 0.4486, 0.1104], ["O", 0.6348, 0.0349, 0.6886], ["La", 0.0428, 0.6083, 0.128], ["O", 0.7256, 0.2745, 0.6188], ["O", 0.6494, 0.4287, 0.3524], ["O", 0.7759, 0.1891, 0.3065], ["O", 0.8433, 0.2819, 0.9161], ["La", 0.3103, 0.4308, 0.8422], ["O", 0.5972, 0.2271, 0.8595], ["O", 0.5453, 0.6143, 0.1506], ["O", 0.4352, 0.2835, 0.2564], ["O", 0.2704, 0.6236, 0.7506], ["O", 0.8643, 0.4969, 0.791], ["O", 0.5321, 0.6118, 0.5146], ["O", 0.7222, 0.6648, 0.3499], ["Zr", 0.6186, 0.2715, 0.2794], ["O", 0.5822, 0.1146, 0.1683], ["O", 0.3464, 0.3759, 0.0341], ["O", 0.0352, 0.2453, 0.2581], ["O", 0.1177, 0.3903, 0.7398], ["O", 0.6661, 0.8983, 0.4764]]}, "run_times": ["r²SCAN and HSE06 on the channel's crystal in our DFT code (8 atoms): 279 s on 16 vCPUs (AMD EPYC).", "melt, quench and vibrations of the glass with PET-MAD, 6 runs (92 atoms): 1,346 to 2,226 s each on 4 vCPUs (AMD EPYC).", "r²SCAN relaxation of the glass in our DFT code, 6 runs (92 atoms): 296 to 988 s each on 16 vCPUs (AMD EPYC, Intel Xeon).", "levels of the glass in our DFT code, once with HSE06 and twice with dielectric-dependent PBE0, 6 runs (92 atoms): 270 to 587 s each on 16 vCPUs (AMD EPYC, Intel Xeon).", "melt and quench of the insulator on the channel with PET-MAD, 10 runs (225 atoms): 400 to 826 s each on 16 vCPUs (AMD EPYC, Intel Xeon).", "r²SCAN relaxation of the stack in our DFT code, 10 runs (225 atoms): 373 to 1,579 s each on 16 vCPUs (Intel Xeon)."]}